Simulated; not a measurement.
{"series": "The cleavage of hcp Zr", "what_changes": "the plane", "about": "These values are gathered from the members' own records, and the series may have further members that aren't given here. A pair of members is compared in the methods that have both. The methods disagree on it if two put it in opposite orders, each by more than any stated margin, and it's otherwise too close to tell if one is within that margin. Signs are counted likewise. A percentage is null where the mean size is within the margin. Agreement between methods doesn't show that they're right.", "quantities": [{"quantity": "the lowest relaxed work of separation, in J/m²", "methods_and_checks": ["The work of separation is the energy to part the crystal at a cut, per unit area, and so is the sum of the two new faces' energies. The rigid one moves the two sides apart with no atom relaxed, and the traction is its slope with the opening. r²SCAN relaxed a member in VASP 6.6.1 (a patched build), and any other functional is a single point on its structures, strained to its own lattice but for HSE06 and r²SCAN+rVV10. The main method missed its check against published measurements, most of them taken from abstracts or at second hand: Griffith's toughness was off by 64% (1.3 MPa√m) at the median of 12 measured planes of metallic crystals, and too low in 9, as plastic flow adds to the real one, and the order was right in 60% of the pairs whose measurements differ by over 30%. The plane of lowest toughness was one that is seen to cleave most readily in 36 of 47 crystals."], "members": [{"member": "(0 0 0 1)", "note": "From either of two starts, a single point for PBEsol's value kept under half the moments of the state that it repeats, so it may be another magnetic state's. From either of two starts, a single point for RPBE's value kept under half the moments of the state that it repeats, so it may be another magnetic state's. r²SCAN gave the host's atoms at the faces moments of up to 0.4 μB, though the crystal isn't a magnet. It tends to overstate metals' magnetism.", "r2SCAN": 3.43, "PBEsol": 3.54, "RPBE": 3.02, "r2SCAN+rVV10": 3.79}, {"member": "(1 0 -1 0)", "note": "From either of two starts, a single point for PBEsol's value kept under half the moments of the state that it repeats, so it may be another magnetic state's. r²SCAN gave the host's atoms at the faces moments of up to 0.21 μB, though the crystal isn't a magnet. It tends to overstate metals' magnetism.", "r2SCAN": 3.57, "PBEsol": 3.66, "RPBE": 3.12, "r2SCAN+rVV10": 3.94}, {"member": "(1 0 -1 1)", "note": "From either of two starts, a single point for PBEsol's value kept under half the moments of the state that it repeats, so it may be another magnetic state's. From either of two starts, a single point for RPBE's value kept under half the moments of the state that it repeats, so it may be another magnetic state's. r²SCAN gave the host's atoms at the faces moments of up to 0.23 μB, though the crystal isn't a magnet. It tends to overstate metals' magnetism.", "r2SCAN": 3.41, "PBEsol": 3.49, "RPBE": 2.96, "r2SCAN+rVV10": 3.78}, {"member": "(1 1 -2 0)", "note": "From either of two starts, a single point for PBEsol's value kept under half the moments of the state that it repeats, so it may be another magnetic state's. From either of two starts, a single point for RPBE's value kept under half the moments of the state that it repeats, so it may be another magnetic state's. r²SCAN gave the host's atoms at the faces moments of up to 0.31 μB, though the crystal isn't a magnet. It tends to overstate metals' magnetism.", "r2SCAN": 3.53, "PBEsol": 3.68, "RPBE": 3.09, "r2SCAN+rVV10": 3.9}], "agreement": {"margin": 0.03, "all methods": {"on_each_member's_sign": {"agree": 4, "disagree": 0}, "on_each_pair's_order": {"agree": 4, "disagree": 0, "too_close_to_tell": 2}}, "PBEsol against r2SCAN": {"on_each_member's_sign": {"agree": 4, "disagree": 0}, "on_each_pair's_order": {"agree": 4, "disagree": 0, "too_close_to_tell": 2}, "mean_difference": 0.108, "mean_absolute_difference_as_percent_of_the_mean_size": 3.1, "mean_absolute_difference_in_changes_between_members_as_percent_of_their_mean_size": 39.7}, "RPBE against r2SCAN": {"on_each_member's_sign": {"agree": 4, "disagree": 0}, "on_each_pair's_order": {"agree": 4, "disagree": 0, "too_close_to_tell": 2}, "mean_difference": -0.438, "mean_absolute_difference_as_percent_of_the_mean_size": 12.6, "mean_absolute_difference_in_changes_between_members_as_percent_of_their_mean_size": 22.4}, "r2SCAN+rVV10 against r2SCAN": {"on_each_member's_sign": {"agree": 4, "disagree": 0}, "on_each_pair's_order": {"agree": 5, "disagree": 0, "too_close_to_tell": 1}, "mean_difference": 0.367, "mean_absolute_difference_as_percent_of_the_mean_size": 10.5, "mean_absolute_difference_in_changes_between_members_as_percent_of_their_mean_size": 5.2}}}, {"quantity": "the rigid work of separation, in J/m²", "methods_and_checks": ["The work of separation is the energy to part the crystal at a cut, per unit area, and so is the sum of the two new faces' energies. The rigid one moves the two sides apart with no atom relaxed, and the traction is its slope with the opening. r²SCAN relaxed a member in VASP 6.6.1 (a patched build), and any other functional is a single point on its structures, strained to its own lattice but for HSE06 and r²SCAN+rVV10. The main method missed its check against published measurements, most of them taken from abstracts or at second hand: Griffith's toughness was off by 64% (1.3 MPa√m) at the median of 12 measured planes of metallic crystals, and too low in 9, as plastic flow adds to the real one, and the order was right in 60% of the pairs whose measurements differ by over 30%. The plane of lowest toughness was one that is seen to cleave most readily in 36 of 47 crystals."], "members": [{"member": "(0 0 0 1)", "note": "From either of two starts, a single point for PBEsol's value kept under half the moments of the state that it repeats, so it may be another magnetic state's. From either of two starts, a single point for RPBE's value kept under half the moments of the state that it repeats, so it may be another magnetic state's. r²SCAN gave the host's atoms at the faces moments of up to 0.4 μB, though the crystal isn't a magnet. It tends to overstate metals' magnetism.", "r2SCAN": 3.53, "PBEsol": 3.71, "RPBE": 3.17, "r2SCAN+rVV10": 3.9}, {"member": "(1 0 -1 0)", "note": "From either of two starts, a single point for PBEsol's value kept under half the moments of the state that it repeats, so it may be another magnetic state's. r²SCAN gave the host's atoms at the faces moments of up to 0.21 μB, though the crystal isn't a magnet. It tends to overstate metals' magnetism.", "r2SCAN": 3.62, "PBEsol": 3.71, "RPBE": 3.17, "r2SCAN+rVV10": 3.99}, {"member": "(1 0 -1 1)", "note": "From either of two starts, a single point for PBEsol's value kept under half the moments of the state that it repeats, so it may be another magnetic state's. From either of two starts, a single point for RPBE's value kept under half the moments of the state that it repeats, so it may be another magnetic state's. r²SCAN gave the host's atoms at the faces moments of up to 0.23 μB, though the crystal isn't a magnet. It tends to overstate metals' magnetism.", "r2SCAN": 3.52, "PBEsol": 3.62, "RPBE": 3.08, "r2SCAN+rVV10": 3.89}, {"member": "(1 1 -2 0)", "note": "From either of two starts, a single point for PBEsol's value kept under half the moments of the state that it repeats, so it may be another magnetic state's. From either of two starts, a single point for RPBE's value kept under half the moments of the state that it repeats, so it may be another magnetic state's. r²SCAN gave the host's atoms at the faces moments of up to 0.31 μB, though the crystal isn't a magnet. It tends to overstate metals' magnetism.", "r2SCAN": 3.74, "PBEsol": 3.9, "RPBE": 3.31, "r2SCAN+rVV10": 4.12}], "agreement": {"margin": 0.03, "all methods": {"on_each_member's_sign": {"agree": 4, "disagree": 0}, "on_each_pair's_order": {"agree": 4, "disagree": 0, "too_close_to_tell": 2}}, "PBEsol against r2SCAN": {"on_each_member's_sign": {"agree": 4, "disagree": 0}, "on_each_pair's_order": {"agree": 4, "disagree": 0, "too_close_to_tell": 2}, "mean_difference": 0.132, "mean_absolute_difference_as_percent_of_the_mean_size": 3.7, "mean_absolute_difference_in_changes_between_members_as_percent_of_their_mean_size": 44.0}, "RPBE against r2SCAN": {"on_each_member's_sign": {"agree": 4, "disagree": 0}, "on_each_pair's_order": {"agree": 4, "disagree": 0, "too_close_to_tell": 2}, "mean_difference": -0.42, "mean_absolute_difference_as_percent_of_the_mean_size": 11.7, "mean_absolute_difference_in_changes_between_members_as_percent_of_their_mean_size": 37.3}, "r2SCAN+rVV10 against r2SCAN": {"on_each_member's_sign": {"agree": 4, "disagree": 0}, "on_each_pair's_order": {"agree": 5, "disagree": 0, "too_close_to_tell": 1}, "mean_difference": 0.373, "mean_absolute_difference_as_percent_of_the_mean_size": 10.3, "mean_absolute_difference_in_changes_between_members_as_percent_of_their_mean_size": 4.0}}}, {"quantity": "the peak of the rigid traction, in GPa", "methods_and_checks": ["The work of separation is the energy to part the crystal at a cut, per unit area, and so is the sum of the two new faces' energies. The rigid one moves the two sides apart with no atom relaxed, and the traction is its slope with the opening. r²SCAN relaxed a member in VASP 6.6.1 (a patched build), and any other functional is a single point on its structures, strained to its own lattice but for HSE06 and r²SCAN+rVV10. The main method missed its check against published measurements, most of them taken from abstracts or at second hand: Griffith's toughness was off by 64% (1.3 MPa√m) at the median of 12 measured planes of metallic crystals, and too low in 9, as plastic flow adds to the real one, and the order was right in 60% of the pairs whose measurements differ by over 30%. The plane of lowest toughness was one that is seen to cleave most readily in 36 of 47 crystals."], "members": [{"member": "(0 0 0 1)", "note": "From either of two starts, a single point for PBEsol's value kept under half the moments of the state that it repeats, so it may be another magnetic state's. From either of two starts, a single point for RPBE's value kept under half the moments of the state that it repeats, so it may be another magnetic state's. r²SCAN gave the host's atoms at the faces moments of up to 0.4 μB, though the crystal isn't a magnet. It tends to overstate metals' magnetism.", "r2SCAN": 18.4, "PBEsol": 18.3, "RPBE": 16.0, "r2SCAN+rVV10": 19.2}, {"member": "(1 0 -1 0)", "note": "From either of two starts, a single point for PBEsol's value kept under half the moments of the state that it repeats, so it may be another magnetic state's. r²SCAN gave the host's atoms at the faces moments of up to 0.21 μB, though the crystal isn't a magnet. It tends to overstate metals' magnetism.", "r2SCAN": 17.6, "PBEsol": 17.7, "RPBE": 15.4, "r2SCAN+rVV10": 18.5}, {"member": "(1 0 -1 1)", "note": "From either of two starts, a single point for PBEsol's value kept under half the moments of the state that it repeats, so it may be another magnetic state's. From either of two starts, a single point for RPBE's value kept under half the moments of the state that it repeats, so it may be another magnetic state's. r²SCAN gave the host's atoms at the faces moments of up to 0.23 μB, though the crystal isn't a magnet. It tends to overstate metals' magnetism.", "r2SCAN": 15.1, "PBEsol": 15.3, "RPBE": 13.2, "r2SCAN+rVV10": 15.9}, {"member": "(1 1 -2 0)", "note": "From either of two starts, a single point for PBEsol's value kept under half the moments of the state that it repeats, so it may be another magnetic state's. From either of two starts, a single point for RPBE's value kept under half the moments of the state that it repeats, so it may be another magnetic state's. r²SCAN gave the host's atoms at the faces moments of up to 0.31 μB, though the crystal isn't a magnet. It tends to overstate metals' magnetism.", "r2SCAN": 17.4, "PBEsol": 17.7, "RPBE": 15.3, "r2SCAN+rVV10": 18.2}], "agreement": {"margin": 0.3, "all methods": {"on_each_member's_sign": {"agree": 4, "disagree": 0}, "on_each_pair's_order": {"agree": 5, "disagree": 0, "too_close_to_tell": 1}}, "PBEsol against r2SCAN": {"on_each_member's_sign": {"agree": 4, "disagree": 0}, "on_each_pair's_order": {"agree": 5, "disagree": 0, "too_close_to_tell": 1}, "mean_difference": 0.125, "mean_absolute_difference_as_percent_of_the_mean_size": 1.0, "mean_absolute_difference_in_changes_between_members_as_percent_of_their_mean_size": 12.9}, "RPBE against r2SCAN": {"on_each_member's_sign": {"agree": 4, "disagree": 0}, "on_each_pair's_order": {"agree": 5, "disagree": 0, "too_close_to_tell": 1}, "mean_difference": -2.15, "mean_absolute_difference_as_percent_of_the_mean_size": 12.6, "mean_absolute_difference_in_changes_between_members_as_percent_of_their_mean_size": 15.8}, "r2SCAN+rVV10 against r2SCAN": {"on_each_member's_sign": {"agree": 4, "disagree": 0}, "on_each_pair's_order": {"agree": 5, "disagree": 0, "too_close_to_tell": 1}, "mean_difference": 0.825, "mean_absolute_difference_as_percent_of_the_mean_size": 4.8, "mean_absolute_difference_in_changes_between_members_as_percent_of_their_mean_size": 3.0}}}, {"quantity": "Griffith's toughness at its least, in MPa√m", "methods_and_checks": ["The work of separation is the energy to part the crystal at a cut, per unit area, and so is the sum of the two new faces' energies. The rigid one moves the two sides apart with no atom relaxed, and the traction is its slope with the opening. r²SCAN relaxed a member in VASP 6.6.1 (a patched build), and any other functional is a single point on its structures, strained to its own lattice but for HSE06 and r²SCAN+rVV10. The main method missed its check against published measurements, most of them taken from abstracts or at second hand: Griffith's toughness was off by 64% (1.3 MPa√m) at the median of 12 measured planes of metallic crystals, and too low in 9, as plastic flow adds to the real one, and the order was right in 60% of the pairs whose measurements differ by over 30%. The plane of lowest toughness was one that is seen to cleave most readily in 36 of 47 crystals."], "members": [{"member": "(0 0 0 1)", "note": "From either of two starts, a single point for PBEsol's value kept under half the moments of the state that it repeats, so it may be another magnetic state's. From either of two starts, a single point for RPBE's value kept under half the moments of the state that it repeats, so it may be another magnetic state's. r²SCAN gave the host's atoms at the faces moments of up to 0.4 μB, though the crystal isn't a magnet. It tends to overstate metals' magnetism.", "r2SCAN": 0.64}, {"member": "(1 0 -1 0)", "note": "From either of two starts, a single point for PBEsol's value kept under half the moments of the state that it repeats, so it may be another magnetic state's. r²SCAN gave the host's atoms at the faces moments of up to 0.21 μB, though the crystal isn't a magnet. It tends to overstate metals' magnetism.", "r2SCAN": 0.64}, {"member": "(1 0 -1 1)", "note": "From either of two starts, a single point for PBEsol's value kept under half the moments of the state that it repeats, so it may be another magnetic state's. From either of two starts, a single point for RPBE's value kept under half the moments of the state that it repeats, so it may be another magnetic state's. r²SCAN gave the host's atoms at the faces moments of up to 0.23 μB, though the crystal isn't a magnet. It tends to overstate metals' magnetism.", "r2SCAN": 0.63}, {"member": "(1 1 -2 0)", "note": "From either of two starts, a single point for PBEsol's value kept under half the moments of the state that it repeats, so it may be another magnetic state's. From either of two starts, a single point for RPBE's value kept under half the moments of the state that it repeats, so it may be another magnetic state's. r²SCAN gave the host's atoms at the faces moments of up to 0.31 μB, though the crystal isn't a magnet. It tends to overstate metals' magnetism.", "r2SCAN": 0.64}]}]}